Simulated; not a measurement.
{"formula": "C13H10O3S4", "space_group": "P-1", "property": "refractive index and optical absorption", "method": {"name": "r²SCAN+rVV10 by independent particles, moved to HSE06's gap, without excitons, local fields, phonons or spin–orbit coupling", "program": "dft", "known_error": "In our tests on three crystals of molecules or rare-gas atoms the refractive index was 6 to 9% too high, partly because their relaxed cells are denser than the measured ones."}, "notes": ["Local fields, which are strong in a molecule or a molecular ion, would lower the index most along its bonds, and can halve the birefringence, though they hardly changed a carbonate's.", "The onsets rest on HSE06's gap, which is too narrow in such crystals, and leave out excitons, which lower a real edge and so take back much of that error, or reverse it. In our two tests, that gap lay 0.3 and 0.4 eV above the measured edge of absorption.", "Coordinates of k are in the reciprocal axes of the conventional cell."], "caution": "Some of these results are doubtful; see the notes after them.", "structure": {"cell": {"a": 6.817, "b": 9.979, "c": 11.282, "alpha": 94.26, "beta": 107.72, "gamma": 104.04}, "sites": [["C", "2i", 0.0096, 0.1735, 0.2588], ["C", "2i", 0.0473, 0.3388, 0.8841], ["C", "2i", 0.0566, 0.8265, 0.8717], ["C", "2i", 0.0694, 0.9806, 0.7595], ["C", "2i", 0.1053, 0.2762, 0.3668], ["C", "2i", 0.1177, 0.7555, 0.0733], ["C", "2i", 0.1475, 0.9809, 0.9021], ["C", "2i", 0.1542, 0.2437, 0.4856], ["C", "2i", 0.2708, 0.5114, 0.5202], ["C", "2i", 0.3387, 0.7343, 0.1198], ["C", "2i", 0.3413, 0.648, 0.5733], ["C", "2i", 0.4124, 0.9156, 0.6096], ["C", "2i", 0.4739, 0.8816, 0.7249], ["H", "2i", -0.0033, 0.6861, 0.218], ["H", "2i", 0.0554, 0.4485, 0.9083], ["H", "2i", 0.1194, 0.1375, 0.5053], ["H", "2i", 0.1243, 0.8649, 0.0966], ["H", "2i", 0.2044, 0.3222, 0.9266], ["H", "2i", 0.3317, 0.6247, 0.0958], ["H", "2i", 0.4039, 0.7621, 0.2224], ["H", "2i", 0.4483, 0.7991, 0.0798], ["H", "2i", 0.4132, 1.0203, 0.5903], ["H", "2i", 0.4631, 0.0466, 0.1871], ["O", "2i", 0.038, 0.7223, 0.9332], ["O", "2i", 0.0719, 0.068, 0.6902], ["O", "2i", 0.2451, 0.0677, 0.9967], ["S", "2i", 0.1682, 0.4563, 0.3563], ["S", "2i", 0.2725, 0.3756, 0.6099], ["S", "2i", 0.3221, 0.782, 0.4816], ["S", "2i", 0.4557, 0.7068, 0.7366]], "relaxed_in": "r²SCAN+rVV10", "starting_structure": "a measured one from the Crystallography Open Database"}, "values": {"refractive_index_at_long_wavelengths": 2.15, "electronic_permittivity": 4.63, "refractive_index_at_589_nm": 1.73, "refractive_index_at_589_nm_by_polarisation": {"at 48° from c": 1.32, "at 7° from a": 1.61, "at 34° from b": 2.15}, "birefringence_at_long_wavelengths": 1.014, "birefringence_at_589_nm": 0.822, "abbe_number": null, "onset_of_direct_absorption_at_1_per_μm_eV": 1.3, "onset_above_band_gap_eV": 0.04, "onset_of_direct_absorption_at_10_per_μm_eV": 1.36, "direct_absorption_at_589_nm_per_μm": 0.64, "efficiency_of_an_ideal_solar_cell_0.5_μm_thick_by_direct_absorption_percent": 25.6}, "ground_state": {"method": "r²SCAN+rVV10", "program": "dft", "energy_above_hull_meV_per_atom": 300, "magnetic_order": "none"}, "notes_on_the_results": {"notes": ["Every transition is moved up by 0.53 eV, which makes the least direct gap 1.30 eV, as in HSE06. The band gap in HSE06 is 1.25 eV, and without phonons nothing is absorbed between the two.", "The transition across r²SCAN+rVV10's least direct gap, at the zone-boundary point k = (0, 0.5, −0.5), is forbidden or nearly so: its Kane energy 2|p|²/m is under 0.01 eV. The first transition at that point whose mean Kane energy is 1 eV or more lies 2.02 eV higher. But absorption is strong just above that gap, so the transition across the least direct gap doesn't describe the edge.", "Some polarisation reaches 1 per μm at 1.30 eV, but from 2.14 to 2.46 eV none does, and only at 2.78 eV do they all. The first polarisation lies at 52° from c and the last at 43° from c, 43° apart. In between, the strongest absorption falls back to 0.00 per μm, at 2.31 eV.", "Up to 8 eV, the mean ε₂, smoothed by 0.1 eV, has 7 peaks, of which the lowest in energy and the most prominent are 3.9 at 1.7 eV, 3.4 at 3.7 eV, 2.1 at 4.4 eV and 2.1 at 7.1 eV.", "Light of 589 nm lies above the direct gap, so the index there is the real part of a complex one, which we haven't tested and which can change fast with the wavelength. The mean index rises by 0.8201 from 656 to 486 nm, for an Abbe number of 0.9, which doesn't count, since the crystal absorbs at or near those wavelengths.", "Sunlight (AM1.5G) offers 37.4 mA/cm² above the band gap of 1.25 eV, of which a film 500 nm thick on a mirror, with no reflection at its front, absorbs 29.2. With only the radiative loss of a perfect absorber with that gap, a film's efficiency would be 25.6%.", "A weaker band lies below the main absorption, and the onset at 1 per μm may be either's.", "The remaining notes are on the crystal's structure and ground state.", "Its volume ends 6% smaller than in the measured structure from which it began. The calculation leaves out thermal and zero-point expansion.", "In our tests on crystals of molecules, so narrow a gap in r²SCAN+rVV10 was typically 25 to 40% narrower than HSE06's, which may itself be too narrow."]}, "run_times": {"this_property": ["HSE06 single point with band energies (60 atoms, 18 k-points, bands at 7 k-points): 35 s on 32 vCPUs (AMD EPYC).", "r²SCAN+rVV10 single point with independent-particle optics (60 atoms, 60 k-points, 263 bands, k·p interpolation between the k-points): 87 s on 16 vCPUs (AMD EPYC).", "r²SCAN+rVV10 single point with independent-particle optics (60 atoms, 60 k-points, 1 k-point for the optics, 74 empty bands): 65 s on 16 vCPUs (Intel Xeon).", "Together these used 59 vCPU-minutes."]}}